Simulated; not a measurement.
{"formula": "MgIn(BO3)2", "space_group": "R-3", "property": "optical response and colour of a metal", "method": {"name": "r²SCAN", "program": "dft", "known_error": "In our tests on 21 metals, its reflectance near 633 nm missed the measured one by 4 percentage points in the median, but by 19 to 28 in copper, TiN and AuAl₂, and in an earlier test by 38 in VN."}, "notes": ["The spectrum is that of independent particles, without local fields or spin–orbit coupling. The free electrons' damping isn't calculated, but taken as 0.1 eV. The transitions between bands are smeared by 0.1 eV, and their lifetimes, which would smooth peaks and dips, are left out.", "A reflectance is a flat surface's at normal incidence, and the colour is that of its mirror reflection in daylight. They and ε are means over polarisations. The film is free-standing and has that mean ε, and the sunlight is AM1.5G. The sphere is far smaller than the wavelength, and a value for a range is a mean over photon energy.", "These are the figures of the magnetic order that is given, and can change much with that order. The plasma energy and colour can be far off if the moments are false.", "The lowest plasmon is taken as the first energy at which ε₁ rises through zero with an ε₂ under 2, or under 5 if that zero is sharp. The strongest peak of energy loss can lie far higher.", "The remaining notes are on the crystal's structure and ground state.", "r²SCAN can give a metal moments that are too large, or that the real one lacks, and can choose the wrong order."], "caution": "The crystal's structure or ground state is in some doubt; see the notes after the results.", "values": {"unscreened_plasma_energy_of_free_electrons_eV": 1.66, "least_unscreened_plasma_energy_over_polarisations_eV": 0.61, "polarisation_of_plasmon_and_onset": "across c", "lowest_plasmon_eV": 1.24, "interband_onset_eV": null, "width_of_clear_window_above_plasmon_eV": 0.0, "reflectance_percent": {"450 nm": 5, "550 nm": 9, "633 nm": 7, "650 nm": 7}, "permittivity_at_633_nm": {"ε1": 2.0, "ε2": 1.2}, "interband_ε2": {"0.5 eV": 3.2, "0.75 eV": 3.8, "1 eV": 2.8, "1.25 eV": 1.3, "1.5 eV": 1.2, "2 eV": 1.2, "3 eV": 0.68, "5 eV": 0.33}, "colour_CIELAB": {"L*": 33, "a*": -3, "b*": 10, "C*": 10}, "sunlight_absorbed_by_an_opaque_piece_percent": 86, "daylight_through_a_10_nm_film_percent": 88, "width_of_hyperbolic_range_eV": 0.0, "absorption_of_a_small_sphere_in_water_um2_per_um3": {"400 to 700 nm": 7.7, "700 to 1350 nm": 12}, "mean_interband_ε2_from_800_to_2500_nm": 2.4}, "structure": {"cell": {"a": 4.757, "c": 15.379}, "sites": [["Mg", "3a", 0, 0, 0], ["In", "3b", 0, 0, 0.5], ["B", "6c", 0, 0, 0.2512], ["O", "18f", 0.0096, 0.2923, 0.749]], "relaxed_in": "r²SCAN", "starting_structure": "a calculated one from the Alexandria database"}, "ground_state": {"method": "r²SCAN", "program": "dft", "energy_above_hull_meV_per_atom": 119, "magnetic_order": "ferromagnetic", "kind_of_order_is_decided_in_this_method": false}, "notes_on_the_results": {"notes": ["The free electrons' plasma energy is 1.66 eV (2.0 across c and 0.6 along c). The plasmon is given for light polarised across c, where the crystal conducts best. With the transitions between bands, the lowest plasmon lies at 1.24 eV, where that polarisation's ε₁ rises through zero and ε₂, with the free electrons' part, is 1.7. By axis, the lowest plasmons are: 1.24 eV across c and none under 8 eV (a zero at 0.12 eV is too damped) along c.", "Up to 8 eV, the mean ε₂ of the transitions between bands has local peaks of 0.28 at 4.2 eV and 1.6 at 7.3 eV. For light polarised across c, the ε₂ of the transitions between bands is already over 1 at 0.3 eV, the lowest energy that is looked at, so no onset is given. But it falls under 1 higher up. Counting only energies below 5 eV, it stays there longest from 2.99 eV, and that stretch ends at 6.64 eV. It is over 1 at the plasmon, so no clear window, in which it would stay under 1, opens there.", "At 633 nm, depending on the polarisation, it reflects 9% across c and 4% along c, a contrast of 5 points.", "Between 0.5 and 5 eV, a small sphere of it in water absorbs with its most prominent peak at 1.04 eV, where its cross-section for each volume is 22 μm² per μm³ and ε is −1.7 + 2.9i for the polarisation that absorbs most. The sphere's plasmon needs ε₁ near −3.5 and a small ε₂.", "From 0.53 eV to 1.23 eV, ε₁ is negative for one polarisation and positive for another. But to count as hyperbolic it has to be larger in size than ε₂ in both, and no such range is 0.05 eV wide. Within that stretch it comes nearest at 0.68 eV, where ε is −4.1 + 4.6i across c and 2.3 + 2.9i along c.", "The remaining notes are on the crystal's structure and ground state.", "The magnetic order is undecided, since a rougher run with opposed spins, which are slight within the atomic spheres, ended near or below parallel spins and wasn't followed up.", "The crystal's carriers and moments are those of holes in its anions' p bands. A functional without exact exchange spreads such holes too far, and so can a hybrid on the same symmetric structure. A real crystal would probably trap them, on single anions or in bonds between two, and not be a magnetic metal."]}, "run_times": {"this_property": ["r²SCAN single point with independent-particle optics (10 atoms, 1,024 k-points, 68 bands, k·p interpolation between the k-points, spin-polarised): 42 s on 16 vCPUs (AMD EPYC)."]}}